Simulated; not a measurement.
{"formula": "RbCuC2", "space_group": "P4_2/mmc", "property": "Bader charges", "method": {"name": "r²SCAN, with Bader's analysis of the density", "program": "our DFT code", "known_error": "In our tests on over 100 crystals, our DFT code's and VASP's mean charges of an element differed by 0.01 e in the median, and by about 0.3 e at most, in perchlorates, where our DFT code's match a calculation with all the electrons."}, "notes": ["A Bader charge is not an oxidation state: in a salt it's usually smaller, and in an alloy it also counts how the atoms share the space.", "Our own script averages the atoms' charges, and gives any maximum of the density on a bond between two like atoms of a non-metal or metalloid to those atoms.", "The remaining notes are on the crystal's structure and ground state.", "In an intermetallic compound, boride, carbide or silicide of a transition metal, the gap in r²SCAN can be too wide as well as too narrow."], "values": {"mean_charges_e": {"Rb": 0.84, "Cu": 0.4, "C": -0.62}, "mean_basin_volumes_Å3": {"Rb": 31.1, "Cu": 28.5, "C": 19.4}}, "structure": {"cell": {"a": 4.892, "c": 8.334}, "sites": [["Rb", "2e", 0, 0, 0.25], ["Cu", "2b", 0.5, 0.5, 0], ["C", "4k", 0.1274, 0.5, 0.5]], "relaxed_in": "r²SCAN", "starting_structure": "a measured one from the Crystallography Open Database"}, "ground_state": {"method": "r²SCAN", "program": "our DFT code", "energy_above_hull_meV_per_atom": 264, "magnetic_order": "none"}, "run_times": {"this_property": ["Our DFT code, r²SCAN single point with Bader charges (8 atoms, 192 k-points): 10 s on 4 vCPUs (AMD EPYC)."]}}